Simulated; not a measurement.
{"formula": "Nb2NiPd", "space_group": "P4/mmm", "property": "plasma frequency and Fermi velocity", "method": {"name": "r²SCAN", "program": "The DFT code and BoltzTraP2 26.3.1", "known_error": "In our tests on 28 metals, its plasma frequencies missed the measured ones by 13% in the median and were mostly too high, most of all in the magnets Fe and FeSn, at 1.7 and 2.6 times the measured."}, "notes": ["BoltzTraP2 interpolated the bands from 315 irreducible k-points. The sums over the Fermi surface are at 300 K, without spin–orbit coupling. The plasma frequency is Drude's, unscreened. All electrons are taken to have one mean free path λ, which isn't calculated. Correlations that make electrons heavier are left out."], "structure": {"cell": {"a": 2.769, "c": 7.861}, "sites": [["Nb", "2g", 0, 0, 0.2341], ["Ni", "1c", 0.5, 0.5, 0], ["Pd", "1d", 0.5, 0.5, 0.5]], "relaxed_in": "r²SCAN", "starting_structure": "a calculated one from the Alexandria database"}, "values": {"plasma_frequency_eV": 5.76, "rms_fermi_velocity_1e5_m_per_s": 4.59, "resistivity_times_mean_free_path_1e-16_ohm_m2": 7.28, "lowest_plasma_frequency_eV": 5.28, "highest_plasma_frequency_eV": 5.99, "resistivity_times_mean_free_path_along_best_axis_1e-16_ohm_m2": 6.94, "resistivity_times_mean_free_path_along_worst_axis_1e-16_ohm_m2": 8.09}, "ground_state": {"method": "r²SCAN", "program": "dft", "energy_above_hull_meV_per_atom": 62, "magnetic_order": "none"}, "notes_on_the_results": {"notes": ["The plasma frequency is 5.99 eV in the ab plane and 5.28 along c, with a root mean square of 5.76. On their own k-mesh, these sums have 0.91 states per eV and atom at the Fermi level.", "The resistivity times λ is 6.94 × 10⁻¹⁶ Ω m² in the ab plane and 8.09 along c, with a harmonic mean of 7.28."]}, "run_times": {"this_property": ["r²SCAN single point with band energies, 3 runs (4 atoms, 726 k-points): from 11 s (bands at 126 k-points) to 13 s (bands at 315 k-points) on 4 vCPUs (AMD EPYC), summing to 35 s.", "BoltzTraP2, band interpolation and Boltzmann transport, 2 runs (4 atoms): 8 s (5 bands, 126 irreducible k-points) and 12 s (6 bands, 315 irreducible k-points) on 4 vCPUs (AMD EPYC).", "Together these used 3.7 vCPU-minutes."]}}